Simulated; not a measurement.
{"formula": "ZnS", "space_group": "F-43m", "property": "a dopant's or impurity's charge states, levels and formation energy", "of": {"defect": "H on S's site"}, "series": ["Guests on S's site in ZnS (F-43m)", "H on S's site in different crystals"], "results": {"r²SCAN": {"method": {"name": "r²SCAN supercell at one k-point, searched from several starting structures in PBEsol, corrected for its size, and set against HSE06's band edges, with the energies of the states that are stable or nearly so from a larger supercell of 128 atoms", "program": "VASP 6.6.1 for the supercells and the alignment of the band edges, and our DFT code for the host's permittivities, gap in HSE06 and competing phases, with our own scripts for the search, the relaxations and the size correction", "known_error": "As it's run here, 16 levels of single donors were 0.12 eV from measured ones on average, or 39% of their mean depth. It gave no value for 4 more, which may be the harder ones. The tests of the method as it's run here weren't blind: the calculation, and our rules for which values count, were refined after results on those cases had been seen, though nothing was fitted to them. With earlier builds and no larger supercell, a blind test missed our pass mark on 20 donors, whose depths were 0.15 eV from measured ones on average (75% of the mean depth). Formation energies were checked only for 8 interstitial 3d metals in Si, and were 0.43 eV (16%) from measured ones on average, and mostly too low.", "formation_energies": "They are VASP's, all raised by 0.02 eV, which is our DFT code's difference from it on single points at a charge of +1, each with its own elements. That is because VASP's PAW files here are lighter."}, "values": {"host_band_gap_in_HSE06_eV": 3.38, "stable_charges": [1, -1], "transition_levels": [{"charges": "+1/-1", "above_valence_band_eV": 2.47, "below_conduction_band_eV": 0.91}], "formation_energy_with_fermi_level_at_valence_band_top_eV": {"+1": 0.37, "-1": 5.3, "-2": 9.13, "-3": 12.86}, "formation_energy_with_fermi_level_in_mid_gap_eV": 2.06, "growth_for_these_energies": {"favours_the_defect": "most", "chemical_potentials_from_elements_at_0_K_eV": {"H": -0.71, "S": -1.97}, "in_equilibrium_with": ["H₂ gas at 1000 K and 1 bar", "elemental Zn"]}}, "bader_charges": {"method": "Bader's partition of r²SCAN's density in our DFT code, on VASP's structures and spins, in units of e. They are usually much smaller than formal charges.", "by_the_cell's_charge": {"+1": {"guest": -0.45, "atom_that_it_replaces": -0.97, "nearest_neighbours": [{"element": "Zn", "count": 2, "mean_charge": 0.94, "in_the_perfect_crystal": 0.97}]}, "−1": {"guest": -0.46, "atom_that_it_replaces": -0.97, "nearest_neighbours": [{"element": "Zn", "count": 2, "mean_charge": 0.94, "in_the_perfect_crystal": 0.97}]}}}, "second_code": {"method": "Our DFT code repeated the stable states in r²SCAN as single points on VASP's structures and spins, with its own PAW files and its own energies of the elements. It then searched each for a lower electronic state, with the spin free and the atoms held. The structures, the band edges, any change in a larger supercell and any hydrogen-like estimate are taken from the first calculation, so those aren't checked.", "levels_above_valence_band": {"(+1/−1)": {"VASP_eV": 2.47, "dft_eV": 2.48, "difference_as_percent_of_the_gap": 0.3}}, "formation_energy_from_the_elements_in_mid_gap": {"VASP_eV": 3.29, "dft_eV": 3.32, "difference_as_percent": 0.7}, "search_by_charge": {"+1": "It found no state more than 0.05 eV lower.", "−1": "It found no state more than 0.05 eV lower."}}, "g0w0": {"method": "Our DFT code ran G₀W₀ from r²SCAN, without spin–orbit coupling, on the host's own cell, with a k-mesh of 4×4×4, and on the defect's closed shells, with the supercell's 54 sites and one k-point. A closed shell's quasiparticle gives the level with the atoms held, and our own code corrects that for the cell's size, taking its charge as a point. VASP's energy of the relaxation that follows is added where an electron leaves, and subtracted where one arrives. A level that takes several electrons at once is the mean of its steps. These levels weren't converged in the cell's size or checked against measurements, and a d or f level can depend strongly on the functional from which G₀W₀ starts.", "host's_gap_eV": 3.77, "levels": {"(+1/−1)": {"r²SCAN's_level_as_percent_of_HSE06's_gap": 73, "G₀W₀'s_level_above_its_valence_band_eV": 2.81, "as_percent_of_its_gap": 75, "steps": [{"from_charge": 1, "to_charge": 0, "G₀W₀'s_level_with_the_atoms_held_eV": 4.17, "r²SCAN's_relaxation_energy_eV": 0.91, "change_in_a_larger_supercell_eV": -0.05}, {"from_charge": -1, "to_charge": 0, "G₀W₀'s_level_with_the_atoms_held_eV": 1.65, "r²SCAN's_relaxation_energy_eV": 0.76}]}}}}, "HSE06": {"method": {"name": "HSE06 supercell at one k-point, with the atoms relaxed from where r²SCAN left them after a search in PBEsol, and also from where the other hybrid did, and corrected for its size, with r²SCAN's changes of energy in a larger supercell of 128 atoms", "program": "Our DFT code, after the semilocal runs in VASP 6.6.1, with our own scripts for the search, the relaxations and the size correction", "known_error": "As it's run here, 19 levels of single donors were 0.10 eV from measured ones on average, or 32% of their mean depth. It gave no value for 1 more, which may be the harder ones. The tests of the method as it's run here weren't blind: the calculation, and our rules for which values count, were refined after results on those cases had been seen, though nothing was fitted to them. With an earlier build of VASP, no larger supercell and the atoms held, a blind test missed our pass mark on 20 donors, whose depths were 0.13 eV from measured ones on average (59% of the mean depth)."}, "values": {"host_band_gap_eV": 3.38, "stable_charges": [1, -1], "transition_levels": [{"charges": "+1/-1", "above_valence_band_eV": 2.55, "below_conduction_band_eV": 0.82}]}}, "DD-RSH-CAM": {"method": {"name": "DD-RSH-CAM supercell at one k-point, with the atoms relaxed from where r²SCAN left them after a search in PBEsol, and corrected for its size, with r²SCAN's changes of energy in a larger supercell of 128 atoms", "program": "Our DFT code, after the semilocal runs in VASP 6.6.1, with our own scripts for the search, the relaxations and the size correction", "known_error": "As it's run here, 20 levels of single donors were 0.15 eV from measured ones on average, or 50% of their mean depth, and mostly too deep. The tests of the method as it's run here weren't blind: the calculation, and our rules for which values count, were refined after results on those cases had been seen, though nothing was fitted to them. With an earlier build of VASP, no larger supercell and the atoms held, a blind test missed our pass mark on 17 donors, whose depths were 0.19 eV from measured ones on average (79% of the mean depth)."}, "values": {"host_band_gap_eV": 4.09, "stable_charges": [1, -1], "transition_levels": [{"charges": "+1/-1", "above_valence_band_eV": 3.0, "below_conduction_band_eV": 1.09}]}}}, "agreement": "The functionals r²SCAN, HSE06 and DD-RSH-CAM agree that this defect can turn positive (a donor level) or negative (an acceptor level), and that it is stable at a charge of +1 and −1. A level counts here however deep it is, and needn't dope the crystal. The one level that can be compared is (+1/−1): r²SCAN, HSE06 and DD-RSH-CAM put it 73%, 75% and 73% of the way up their gaps, and differ by 2% of the gap. These results aren't independent: the hybrids start from r²SCAN's structures and spins, or from each other's, and try no other charge, and r²SCAN takes HSE06's band edges.", "formation_energy_from_the_elements_in_mid_gap": {"about": "The guest comes from its element at 0 K, and any atom that it replaces returns to its own, so no compound limits their chemical potentials. The Fermi level is in the middle of HSE06's gap, and each method has its own lowest charge there. The elements have r²SCAN's structures and magnetic orders in each method, but for weak moments and moves worth under 0.05 eV, and any change that r²SCAN found in a larger supercell is added in each. Unless it's noted otherwise, the r²SCAN and rev-vdW-DF2 values are VASP's, shifted by our DFT code's difference from it on single points in r²SCAN. The HSE06 value comes from the same code and supercells as its levels, with no dispersion forces. The rev-vdW-DF2 value comes from single points in VASP on r²SCAN's structures and spins, at each charge within 0.5 eV of the lowest in r²SCAN. HSE06's and rev-vdW-DF2's formation energies haven't been checked against measurements.", "r²SCAN": {"program": "VASP, shifted towards our DFT code", "charge": 1, "energy_eV": 3.32}, "HSE06": {"program": "our DFT code", "charge": 1, "energy_eV": 3.16, "by_charge_with_fermi_level_at_valence_band_top_eV": {"+1": 1.47, "−1": 6.58}}, "rev-vdW-DF2": {"program": "VASP, shifted towards our DFT code", "charge": 1, "energy_eV": 3.16}, "agreement": {"on_the_sign": "they agree", "spread_eV": 0.16, "spread_as_percent_of_the_mean_size": 5}}, "explaining_quantities": {"about": "These are for the first supercell, and the charges that came out stable, except those whose energy is only an estimate. Each functional relaxes from the last one's structure, and stops once it's predicted to gain under 8 meV more (16 in r²SCAN, after its first step), so distances may be a few hundredths of an Å off its own minimum, or still the last one's. One k-point can split bonds that should be equal, by as much as 6% for a soft centre in a narrow gap, and so a splitting of that size doesn't show a real distortion. A guest's move off its site may be false too. Orbitals are Kohn–Sham ones at the supercell's one k-point, which misses the band edges, and count from that functional's own valence-band top with no correction for the cell's charge, so they aren't transition levels. The nearest atoms needn't all be bonded.", "host_band_edges_on_r²SCAN's_structure_with_the_mean_potentials_aligned": {"r²SCAN": {"valence_band_top_eV": 0.0, "conduction_band_bottom_eV": 2.7}, "HSE06": {"valence_band_top_eV": -0.45, "conduction_band_bottom_eV": 2.92}}, "host_static_permittivity_in_r²SCAN_principal_values": [8.5, 8.5, 8.5], "r²SCAN": {"moments_and_shares": "within VASP's atomic spheres", "nearest_atoms_of_the_replaced_atom_Å": {"Zn": [2.33, 2.33, 2.34, 2.34]}, "by_charge": {"+1": {"no_atom_moved_in_this_functional": true, "nearest_atoms_Å": {"Zn": [1.8, 1.8], "S": [3.32, 3.32]}, "guest_off_its_site_Å": 0.72, "largest_move_of_a_host_atom_Å": 0.55, "the_cell's_moment_μB": 0, "highest_filled_orbital": {"eV": -0.17, "percent_on_the_guest": 0}, "lowest_empty_orbital": {"eV": 3.4, "percent_on_the_guest": 2}}, "-1": {"nearest_atoms_Å": {"Zn": [1.68, 1.7, 3.01, 3.01]}, "guest_off_its_site_Å": 1.32, "largest_move_of_a_host_atom_Å": 0.68, "the_cell's_moment_μB": 0, "highest_filled_orbital": {"eV": 0.99, "percent_on_the_guest": 5}, "lowest_empty_orbital": {"eV": 3.07, "percent_on_the_guest": 1}}}}, "HSE06": {"moments_and_shares": "Hirshfeld's and Voronoi's, in our DFT code", "nearest_atoms_of_the_replaced_atom_Å": {"Zn": [2.33, 2.33, 2.34, 2.34]}, "by_charge": {"+1": {"nearest_atoms_Å": {"Zn": [1.8, 1.8, 3.26, 3.27]}, "guest_off_its_site_Å": 0.67, "largest_move_of_a_host_atom_Å": 0.51, "the_cell's_moment_μB": 0, "highest_filled_orbital": {"eV": -0.21, "percent_on_the_guest": 0}, "lowest_empty_orbital": {"eV": 4.08, "percent_on_the_guest": 9}}, "-1": {"nearest_atoms_Å": {"Zn": [1.71, 1.71, 2.98, 2.99]}, "guest_off_its_site_Å": 1.3, "largest_move_of_a_host_atom_Å": 0.67, "the_cell's_moment_μB": 0, "highest_filled_orbital": {"eV": 1.29, "percent_on_the_guest": 9}, "lowest_empty_orbital": {"eV": 3.83, "percent_on_the_guest": 8}}}}, "DD-RSH-CAM": {"moments_and_shares": "Hirshfeld's and Voronoi's, in our DFT code", "nearest_atoms_of_the_replaced_atom_Å": {"Zn": [2.33, 2.33, 2.34, 2.34]}, "by_charge": {"+1": {"nearest_atoms_Å": {"Zn": [1.84, 1.84, 3.13, 3.14]}, "guest_off_its_site_Å": 0.55, "largest_move_of_a_host_atom_Å": 0.46, "the_cell's_moment_μB": 0, "highest_filled_orbital": {"eV": -0.21, "percent_on_the_guest": 0}, "lowest_empty_orbital": {"eV": 4.74, "percent_on_the_guest": 11}}, "-1": {"nearest_atoms_Å": {"Zn": [1.69, 1.71, 2.99, 3.0]}, "guest_off_its_site_Å": 1.35, "largest_move_of_a_host_atom_Å": 0.63, "the_cell's_moment_μB": 0, "highest_filled_orbital": {"eV": 1.61, "percent_on_the_guest": 10}, "lowest_empty_orbital": {"eV": 4.56, "percent_on_the_guest": 7}}}}}, "structure": {"host": {"relaxed_in": "r²SCAN", "relaxed_by": "our DFT code", "cell": {"a": 5.39}, "sites": [["Zn", "4a", 0, 0, 0], ["S", "4c", 0.25, 0.25, 0.25]], "starting_structure": "a measured one from the Crystallography Open Database"}, "defect_in_r²SCAN": {"supercell_vectors_Å": [[-8.085, 0.0, 8.085], [0.0, 8.085, 8.085], [-8.085, 8.085, 0.0]], "the_16_nearest_atoms_from_the_guest_by_charge_Å": {"+1": [["Zn", 1.18, 0.66, -1.18], ["Zn", -1.19, 0.66, 1.19], ["S", -2.67, 1.98, -0.03], ["S", -0.02, 1.97, -2.67], ["S", 0.03, 1.98, 2.67], ["S", 2.67, 1.98, 0.03], ["Zn", -1.66, -2.38, -1.66], ["Zn", 1.66, -2.38, 1.66], ["S", -2.6, -0.66, 2.61], ["S", 2.61, -0.66, -2.6], ["Zn", -1.37, 3.38, -1.37], ["S", 2.71, -0.69, 2.71], ["S", -2.71, -0.69, -2.72], ["Zn", 1.37, 3.38, 1.37], ["Zn", -4.06, 0.65, -1.33], ["Zn", 1.33, 0.65, 4.06]], "-1": [["Zn", 1.17, -0.2, 1.19], ["Zn", -1.2, -0.17, -1.19], ["Zn", 0.82, 2.75, -0.89], ["Zn", -0.92, 2.74, 0.85], ["S", 2.7, -1.43, -0.05], ["S", -0.07, -1.43, 2.72], ["S", 0.02, -1.42, -2.74], ["S", -2.75, -1.42, 0.03], ["Zn", 1.36, -2.77, -1.4], ["Zn", -1.42, -2.77, 1.37], ["S", 2.56, 1.23, 2.58], ["S", 2.54, 1.43, -2.58], ["S", -2.62, 1.23, -2.6], ["S", -2.61, 1.44, 2.56], ["S", -0.03, -4.08, -0.01], ["Zn", 3.95, 0.04, -1.4]]}}}, "notes": {"on all the methods": ["Charges from +1 to −3 were calculated, in a supercell of 54 atoms whose images lie 11.4 Å apart. There, at one mean-value k-point, away from Γ, VASP relaxed 70 defect structures with PBEsol, and then, with r²SCAN, the best at each charge that the defect held. A relaxation stops, often at its first step in the second functional, once it is predicted to gain under 4 meV more in the first or 8 meV in the second (16 after its first step), and that gain is counted. One that runs out of steps may have up to 50 meV left. The size correction (after Kumagai and Oba) uses a static permittivity of 8.5. Of the structures in PBEsol, 40 began from random distortions, at charges of +1, 0, −1 and −2. Where PBEsol left other forms near the best there, the lowest few were relaxed in r²SCAN too. Last, nine in PBEsol began from the best structure of a nearby charge. That stage found no clearly lower state that is counted.", "Only the nearest neighbours are listed, so longer bonds may be left out.", "Every value leaves out spin–orbit coupling, which in r²SCAN narrows the host's gap by 0.02 eV (1%).", "The host was relaxed with its symmetry kept. On a coarser k-mesh that both codes took, VASP's gap with the supercell's PAW files differs from our DFT code's in HSE06 by −0.023 eV (−0.7%), and in DD-RSH-CAM by −0.018 eV (−0.4%).", "DD-RSH-CAM's share of exact exchange comes from the electronic permittivity in r²SCAN, and wasn't made self-consistent. Fitted to the screening in the random-phase approximation on r²SCAN's bands, its inverse range is 1.30 Å⁻¹.", "The search can still miss a lower structure. In 91 settled defects of a random sample, twelve further random starting structures at each charge that they held lowered the least energy at some Fermi level by over 0.1 eV in 11, in r²SCAN's first supercell. The median of those falls was 0.4 eV (17% of the gap), and the largest 1.9 eV. Counting unstable charges too, 27 of 424 states fell by over 0.1 eV. This record's values include no such further random structures.", "To scale any error here, 0.1 eV is 3% of this crystal's gap in HSE06. The tests and other runs of ours that the methods' notes cite mostly used earlier builds of the programs."], "on r²SCAN": ["Aligned by the mean electrostatic potential, HSE06's valence-band top lies 0.45 eV below r²SCAN's, and its conduction-band bottom 0.22 eV above r²SCAN's, whose gap is 2.70 eV with the supercell's settings. Unless it is said below, a deep level stays put while those edges move, so its depth changes by that edge's shift.", "With r²SCAN, VASP also relaxed the states that are stable or nearly so in a larger supercell, of 128 atoms whose images lie 15.2 Å apart, and corrected them likewise. That changed their energies by +0.03 eV at +1, −0.02 eV at 0 and −0.02 eV at −1. One more state was run in that cell, but at a charge of 0, a carrier that was held in the first cell didn't stay localised there by our test, which can be too strict, so its energy is less sure. The results include those changes, while the structures and the relaxation that follows a capture are the first cell's. Any other charge takes the change of the nearest one that was repeated. Counting from the valence-band top, the first cell alone gave (+1/−1) at 2.49 eV.", "The level (+1/−1) takes more than one electron at once (negative U), and there the charge 0 lies 0.26 eV higher with its electron self-trapped (and its self-interaction taken out).", "At a charge of +1, it has 2 Zn at 1.80 Å, where S had 4 Zn at 2.33 Å (of which 2 Zn are now 3.34 Å away), and lies 0.7 Å off the site. At a charge of −1, it has 2 Zn at 1.69 Å, where S had 4 Zn at 2.33 Å (of which 2 Zn are now 3.01 Å away), and lies 1.3 Å off the site.", "The following capture's numbers are only for information, and aren't settled, since one of its two states is never stable. At a charge of 0 the defect can capture a hole from the valence-band top, which frees 2.73 eV. The atoms then move, by 7.5 amu^½ Å in mass-weighted distance, and give 1.24 eV to phonons, so the emission peaks at 1.49 eV. Of that relaxation, 0.14 eV is the correction for the cell's size, mostly for the ions' polarisation beyond it. The motion and its forces are only those within the cell. By the forces that set off that motion, the phonons' mean energy is 39 meV, and so the Huang–Rhys factor is 32. That makes the band 0.52 eV wide at half its height in the cold, and 0.65 eV at 300 K. The two states' parabolas cross 0.44 eV up, which is the classical barrier to capture without light. Any error in HSE06's gap passes into these energies. This capture is at the level (+1/0), 2.73 eV above the valence-band top and 0.65 eV below the conduction-band bottom. That isn't among the levels above, since the state at a charge of 0 misses being stable by 0.26 eV where it comes nearest. In that state the electron traps itself. It is shared by two Zn, which close from 4.19 to 3.48 Å and hold 29% and 12% of its orbital. Farther out, one H at 3.34 Å moves most, by 1.20 Å.", "With the Fermi level at the valence-band top, the formation energy is 3.10 eV at a charge of 0. By these runs that charge is never stable.", "H₂ is taken as no richer than at 1000 K and 1 bar, and all else is at 0 K. ", "The size correction reaches 2.3 eV in the first supercell, so the energy at a charge of −3 is less sure. HSE06 often makes so wide a gap too narrow, by a few tenths of an eV or, in the widest, by over 2 eV, so levels may lie further from one edge or both than is given, and one just inside the true gap may be missed. The edges' error also passes into the formation energies of charged states, and of those with a shallow or localised carrier.", "The chemical potentials rest on energies at 0 K in r²SCAN, by our DFT code, of the elements, the host and any competing phases, each relaxed within its symmetry and searched for lower magnetic states in small cells. Those phases were picked from lists of known and predicted crystals by earlier calculations and learned potentials' estimates, so one may have been missed. Unmeasured cells that seem to be only the host with a little of the guest weren't counted."], "on HSE06": ["Our DFT code then relaxed the perfect cell and eight of the defect's structures in HSE06, on the same lattice. The perfect cell's atoms hardly moved. The valence-band top is the perfect cell's highest level, moved by HSE06's step from its k-point to the true top, and the gap of 3.4 eV is HSE06's by our DFT code.", "At each structure's end our DFT code searched for a lower electronic state, with the net spin free. The atoms were held in that search, so it can miss a state that is lower only once they have moved. For the states that count it found none more than 0.03 eV lower.", "At a charge of 0 the defect was also relaxed from the structure and spin that it has in DD-RSH-CAM, which gave no clearly lower state that it holds tightly. At a charge of −2 the defect was also relaxed from the structure and spin that it has in DD-RSH-CAM, which gave no clearly lower state that it holds tightly.", "With r²SCAN, VASP also relaxed the states that are stable or nearly so in a larger supercell, of 128 atoms whose images lie 15.2 Å apart, and corrected them likewise. That changed their energies by +0.03 eV at +1, −0.02 eV at 0 and −0.02 eV at −1. One more state was run in that cell, but at a charge of 0, a carrier that was held in the first cell didn't stay localised there by our test, which can be too strict, so its energy is less sure. HSE06 wasn't run in that cell, and its energies at those charges are given the same changes. Any other charge takes the change of the nearest one that was repeated.", "As the Fermi level rises through the gap, the defect's charge goes from +1 to −1. (+1/−1) lies 2.55 eV above the valence-band top and 0.82 eV below the conduction-band bottom. It takes more than one electron at once (negative U), and there the charge 0 lies 0.33 eV higher.", "Counting from the valence-band top, the study from r²SCAN's energies, in the same gap, has (+1/−1) at 2.47 eV.", "At a charge of +1, it has 2 Zn at 1.80 Å, where S had 4 Zn at 2.33 Å (of which 2 Zn are now 3.26 Å away), and lies 0.7 Å off the site. At a charge of −1, it has 2 Zn at 1.71 Å, where S had 4 Zn at 2.33 Å (of which 2 Zn are now 2.99 Å away), and lies 1.3 Å off the site.", "The defect's own relaxation in HSE06 gained 0.01 eV at +1, 0.01 eV at 0, 0.01 eV at −1, 0.01 eV at −2 and 0.04 eV at −3.", "The following capture's numbers are only for information, and aren't settled, since one of its two states isn't counted as stable. At a charge of −1 the defect can capture a hole from the valence-band top, which frees 2.22 eV. The atoms then move, by 5.6 amu^½ Å in mass-weighted distance, and give 0.81 eV to phonons, so the emission peaks at 1.41 eV. Of that relaxation, 0.12 eV is the correction for the cell's size, mostly for the ions' polarisation beyond it. The motion and its forces are only those within the cell. By the forces that set off that motion, the phonons' mean energy is 39 meV, and so the Huang–Rhys factor is 21. That makes the band 0.42 eV wide at half its height in the cold, and 0.52 eV at 300 K. The two states' parabolas cross 0.61 eV up, which is the classical barrier to capture without light. Any error in HSE06's gap passes into these energies. This capture is at the level (0/−1), 2.22 eV above the valence-band top and 1.16 eV below the conduction-band bottom. That isn't among the levels above, since the state at a charge of 0 misses being stable by 0.33 eV where it comes nearest. In that state, with one unpaired electron and 51% of the atoms' spin on two Zn, it has 2 Zn at 1.73 to 1.78 Å, where S had 4 Zn at 2.33 Å (of which 2 Zn are now 2.93 to 2.99 Å away), and lies 0.9 Å off the site.", "HSE06 often makes so wide a gap too narrow, by a few tenths of an eV or, in the widest, by over 2 eV, so levels may lie further from one edge or both than is given, and one just inside the true gap may be missed."], "on DD-RSH-CAM": ["Our DFT code then relaxed the perfect cell and six of the defect's structures in DD-RSH-CAM, on the same lattice. The perfect cell's atoms hardly moved. The valence-band top is the perfect cell's highest level, moved by DD-RSH-CAM's step from its k-point to the true top, and the gap of 4.1 eV is DD-RSH-CAM's by our DFT code. DD-RSH-CAM's share of exact exchange falls from 100% at short range to 18% at long range, which is the inverse of the crystal's electronic permittivity, and is half way between at 0.4 Å.", "At each structure's end our DFT code searched for a lower electronic state, with the net spin free. The atoms were held in that search, so it can miss a state that is lower only once they have moved. For the states that count it found none more than 0.03 eV lower.", "With r²SCAN, VASP also relaxed the states that are stable or nearly so in a larger supercell, of 128 atoms whose images lie 15.2 Å apart, and corrected them likewise. That changed their energies by +0.03 eV at +1, −0.02 eV at 0 and −0.02 eV at −1. One more state was run in that cell, but at a charge of 0, a carrier that was held in the first cell didn't stay localised there by our test, which can be too strict, so its energy is less sure. DD-RSH-CAM wasn't run in that cell, and its energies at those charges are given the same changes. Any other charge takes the change of the nearest one that was repeated.", "As the Fermi level rises through the gap, the defect's charge goes from +1 to −1. (+1/−1) lies 3.00 eV above the valence-band top and 1.09 eV below the conduction-band bottom. It takes more than one electron at once (negative U), and there the charge 0 lies 0.24 eV higher.", "Counting from the valence-band top, the study from r²SCAN's energies, in HSE06's gap of 3.4 eV, has (+1/−1) at 2.47 eV. That puts (+1/−1) 0.91 eV below HSE06's conduction-band bottom.", "At a charge of +1, it has 2 Zn at 1.84 Å, where S had 4 Zn at 2.33 Å (of which 2 Zn are now 3.14 Å away), and lies 0.6 Å off the site. At a charge of −1, it has 2 Zn at 1.70 Å, where S had 4 Zn at 2.33 Å (of which 2 Zn are now 2.99 Å away), and lies 1.3 Å off the site.", "At a charge of −3 it can rearrange, but the best such structure that was found misses being stable by 0.68 eV where it comes nearest: it has 2 Zn at 1.72 to 1.77 Å, where S had 4 Zn at 2.33 Å (of which 2 Zn are now 3.16 to 3.28 Å away), and lies 2.0 Å off the site, and 3 Zn atoms have moved 0.7 to 0.9 Å towards the defect's site.", "The defect's own relaxation in DD-RSH-CAM gained 0.03 eV at +1, 0.10 eV at 0, 0.04 eV at −1, 0.06 eV at −2 and 0.13 eV at −3.", "The following capture's numbers are only for information, and aren't settled, since one of its two states isn't counted as stable. At a charge of −1 the defect can capture a hole from the valence-band top, which frees 2.76 eV. The atoms then move, by 4.7 amu^½ Å in mass-weighted distance, and give 0.81 eV to phonons, so the emission peaks at 1.95 eV. Of that relaxation, 0.13 eV is the correction for the cell's size, mostly for the ions' polarisation beyond it. The motion and its forces are only those within the cell. By the forces that set off that motion, the phonons' mean energy is 43 meV, and so the Huang–Rhys factor is 19. That makes the band 0.44 eV wide at half its height in the cold, and 0.53 eV at 300 K. The two states' parabolas cross 1.2 eV up, which is the classical barrier to capture without light. Any error in DD-RSH-CAM's gap passes into these energies. This capture is at the level (0/−1), 2.76 eV above the valence-band top and 1.33 eV below the conduction-band bottom. That isn't among the levels above, since the state at a charge of 0 misses being stable by 0.24 eV where it comes nearest. In that state, with one unpaired electron and 52% of the atoms' spin on two Zn, it has 2 Zn at 1.75 to 1.79 Å, where S had 4 Zn at 2.33 Å (of which 2 Zn are now 2.82 to 2.96 Å away), and lies 0.9 Å off the site."]}, "run_times": ["HSE06 single point, with a search for lower states, in our DFT code, 2 runs (54 atoms): 170 to 324 s each on 8 vCPUs (AMD EPYC).", "HSE06 relaxation, with a search for lower states, in our DFT code, 10 runs (54 atoms): 121 to 832 s each on 8 vCPUs (AMD EPYC, Intel Xeon).", "HSE06 band edges of the host in our DFT code (2 atoms): 7 s on 16 vCPUs (AMD EPYC).", "DD-RSH-CAM single point, with a search for lower states, in our DFT code, 2 runs (54 atoms): 321 to 678 s each on 8 vCPUs (AMD EPYC, Intel Xeon).", "DD-RSH-CAM relaxation, with a search for lower states, in our DFT code, 8 runs (54 atoms): 163 to 910 s each on 8 vCPUs (AMD EPYC).", "DD-RSH-CAM band edges of the host in our DFT code (2 atoms): 10 s on 16 vCPUs (AMD EPYC).", "HSE06 single point of a reference in our DFT code, 2 runs (2 to 32 atoms): 5 to 83 s each on 8 vCPUs (AMD EPYC).", "r²SCAN single point, with a search for lower states, in our DFT code, 3 runs (54 atoms): 28 to 87 s each on 8 vCPUs (AMD EPYC, Intel Xeon).", "r²SCAN single point of a reference in our DFT code, 2 runs (2 to 32 atoms): 4 to 6 s each on 8 vCPUs (AMD EPYC).", "G₀W₀ of the host in our DFT code (2 atoms): 6 s on 16 vCPUs (AMD EPYC).", "G₀W₀ of a doped supercell in our DFT code, 2 runs (54 atoms): 54 to 124 s each on 16 vCPUs (AMD EPYC)."]}